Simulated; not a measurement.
{"formula": "Mn3Sn", "space_group": "P6_3/mmc", "property": "sound speeds, the Debye temperature, and rough estimates of the thermal conductivity", "method": {"name": "Christoffel's equation for sound, starting from the crystal as relaxed in LDA", "program": "dft", "run_in": "LDA", "by_quantity": ["Debye temperature, longitudinal speed of sound, transverse speed of sound: LDA, from the elastic constants"], "in_general": "The elastic constants, from strained cells in the ground state's own method, give the speeds and the Debye temperature. Cahill's model gives the conductivity of a glass, and Slack's formula a rough one for the crystal, with no scattering calculated and the anharmonicity guessed from Poisson's ratio. In our test on 51 measured crystals, with r²SCAN's elastic constants, Slack's was typically off by a factor of 2.6, either way. The ground state's own program gives the stresses. Our own scripts fit the elastic constants to them, and apply the published formulas.", "caveats": ["Real crystals have a little extra Mn on the Sn sites. This is the ideal Mn₃Sn."]}, "values": {"longitudinal_sound_speed_of_a_polycrystal_in_km/s": 5.42, "shear_sound_speed_of_a_polycrystal_in_km/s": 2.57, "Debye_mean_of_the_sound_speeds_in_km/s": 2.83, "highest_sound_speed_in_any_direction_in_km/s": 6.29, "lowest_sound_speed_in_any_direction_in_km/s": 1.83, "acoustic_impedance_of_a_polycrystal_in_MRayl": 50.0, "Debye_temperature_from_the_elastic_constants_in_K": 360, "least_lattice_thermal_conductivity_at_300_K_by_Cahill's_model_in_W/(m_K)": 0.95, "lattice_thermal_conductivity_at_300_K_by_Slack's_formula_in_W/(m_K)": null}, "structure": {"cell": {"a": 5.311, "c": 4.184}, "sites": [["Mn", "6h", 0.8479, 0.6958, 0.25], ["Sn", "2c", "1/3", "2/3", 0.25]], "relaxed_in": "LDA", "starting_structure": "a measured one from the Crystallography Open Database"}, "notes_on_the_results": {"notes": ["Sound, from the elastic constants by the DFT code's LDA: in a polycrystal 5.42 km/s lengthwise and 2.57 in shear, from a bulk modulus of 190 GPa, a shear modulus of 60.9 GPa and a density of 9.21 g/cm³. Its acoustic impedance is 50.0 MRayl.", "The three waves' speeds in km/s are 5.76, 3.04 and 1.83 along a; 6.29, 1.83 and 1.83 along c. Over all directions they range from 1.83 to 6.29.", "Debye temperature: 360 K, from a mean speed of 2.83 km/s, which is over the single crystal's directions and weights the slowest waves most.", "Cahill's model gives 0.95 W/(m K) at 300 K for the conductivity that its lattice would have as a glass, which is roughly the least that it could have.", "In LDA it is a metal, whose electrons carry and scatter heat, so Slack's estimate is left out."]}, "run_times": {"this_calculation": ["LDA relaxation in a fixed cell for the elastic constants, 5 runs (8 atoms, 2,704 k-points, spin-polarised): from 40 s (3 steps) to 6.0 min (5 steps) on 16 vCPUs, summing to 15 min."]}}